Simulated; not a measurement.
{"formula": "RhCu3Al4", "space_group": "P4/mmm", "property": "orbital make-up of the electronic states", "method": {"name": "r²SCAN, with Löwdin's projections of the states", "program": "our DFT code", "known_error": "In our tests on 61 crystals, our DFT code and VASP agreed within 0.05 eV on a centre and 1 point on a share nine times in ten, but another choice of orbitals often changes a share by 10 to 60% of itself, and typically moves a centre by 0.1 eV, or by 0.3 for an early metal's d and 0.7 for a metal's p."}, "notes": ["Our DFT code projects the states on free atoms' orbitals, made orthogonal by Löwdin's method, and our own script averages over energy, so counts and shares are approximate.", "A shell's centre is the mean energy of the middle 80% of its filled states, over all its element's atoms, and its marks are the means around their 10% and 90% points. Its count includes its share of the bonds, so a formally empty shell has one too.", "Energies are from the Fermi level, and states are counted down to −12 eV, or −17 for Al 3p. A shell may have gaps between its marks, so its centre is a mean and needn't be a level. Weight in a distant band can pull a mark far out, and the centre too.", "Densities of states are of both spins, and are converged to about 5%, except beside narrow peaks and in dips. Those at the Fermi level are averaged over about 0.1 eV, so beside a steep edge they take in its tail.", "The rest of the states lies in shells that aren't named, such as most elements' outer s, or in no orbital, as between the atoms. Most metals' empty p shells aren't projected on, so their neighbours' counts and shares take in part of that weight."], "structure": {"cell": {"a": 2.968, "c": 11.821}, "sites": [["Rh", "1a", 0, 0, 0], ["Cu", "1b", 0, 0, 0.5], ["Cu", "2g", 0, 0, 0.252], ["Al", "2h", 0.5, 0.5, 0.1244], ["Al", "2h", 0.5, 0.5, 0.3741]], "relaxed_in": "r²SCAN", "starting_structure": "a calculated one from the Alexandria database"}, "values": {"filled_shells": {"Rh 4d": {"electrons_per_atom": 8.6, "centre_eV": -3.47, "lower_mark_eV": -5.9, "upper_mark_eV": -1.6}, "Cu 3d": {"electrons_per_atom": 9.7, "centre_eV": -4.41, "lower_mark_eV": -5.6, "upper_mark_eV": -3.3}, "Al 3p": {"electrons_per_atom": 2.4, "centre_eV": -4.76, "lower_mark_eV": -8.8, "upper_mark_eV": -1.2}}, "states_at_the_fermi_level_per_eV_per_atom": 0.33, "mean_states_per_eV_per_atom_in_ranges_from_the_fermi_level": {"−1.5 to 0 eV": 0.25, "−0.3 to 0 eV": 0.3, "0 to 0.3 eV": 0.29, "0 to 1.5 eV": 0.29}, "shares_at_the_fermi_level_percent": {"Al 3p": 32, "Rh 4d": 31, "Cu 3d": 8, "the rest": 30}, "states_at_the_fermi_level_per_eV_per_atom_of_its_element": {"Rh 4d": 0.82, "Cu 3d": 0.067, "Al 3p": 0.21}}, "ground_state": {"method": "r²SCAN", "program": "our DFT code", "energy_above_hull_meV_per_atom": 53, "magnetic_order": "none"}, "notes_on_the_results": {"notes": ["Within 1.5 eV of the Fermi level the density of states, per eV and atom and averaged over about 0.1 eV, is highest (0.45) at +1.30 eV. Within 1.5 eV of the Fermi level it is lowest (0.17) at +0.65 eV."]}, "run_times": {"this_property": ["Our DFT code, r²SCAN single point with density of states (8 atoms, 432 k-points, 2,904-point k-mesh for the density of states): 12 s on 16 vCPUs (AMD EPYC)."]}}